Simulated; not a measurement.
{"formula": "Sc4FeAu3", "space_group": "P4/mmm", "property": "orbital make-up of the electronic states", "method": {"name": "r²SCAN, with Löwdin's projections of the states", "program": "our DFT code", "known_error": "In our tests on 61 crystals, our DFT code and VASP agreed within 0.05 eV on a centre and 1 point on a share nine times in ten, but another choice of orbitals often changes a share by 10 to 60% of itself, and typically moves a centre by 0.1 eV, or by 0.3 for an early metal's d and 0.7 for a metal's p."}, "notes": ["Our DFT code projects the states on free atoms' orbitals, made orthogonal by Löwdin's method, and our own script averages over energy, so counts and shares are approximate.", "A shell's centre is the mean energy of the middle 80% of its filled states, over all its element's atoms, and its marks are the means around their 10% and 90% points. Its count includes its share of the bonds, so a formally empty shell has one too.", "Energies are from the Fermi level, and states are counted down to −12 eV, or −17 for Sc 3d. A shell may have gaps between its marks, so its centre is a mean and needn't be a level. Weight in a distant band can pull a mark far out, and the centre too.", "Densities of states are of both spins, and are converged to about 5%, except beside narrow peaks and in dips. Those at the Fermi level are averaged over about 0.1 eV, so beside a steep edge they take in its tail.", "The rest of the states lies in shells that aren't named, such as most elements' outer s, or in no orbital, as between the atoms. Most metals' empty p shells aren't projected on, so their neighbours' counts and shares take in part of that weight.", "The d shell of Sc is wide enough to take in part of the neighbours' states, so its weight in the filled states and at the Fermi level can be too high.", "These states are calculated without spin–orbit coupling, which would split Au 5d.", "The remaining notes are on the crystal's structure and ground state.", "r²SCAN puts the magnetic metals Cr, Fe and Co too low in energy beside many of their compounds, so one that has been made can seem unstable, most of all where that element is among its competing phases.", "r²SCAN can give a metal moments that are too large, or that the real one lacks, and can choose the wrong order."], "caution": "The crystal's structure or ground state is in some doubt; see the notes after the results.", "structure": {"cell": {"a": 3.329, "c": 13.471}, "sites": [["Sc", "2g", 0, 0, 0.1144], ["Sc", "2g", 0, 0, 0.3711], ["Fe", "1c", 0.5, 0.5, 0], ["Au", "1d", 0.5, 0.5, 0.5], ["Au", "2h", 0.5, 0.5, 0.244]], "relaxed_in": "r²SCAN", "starting_structure": "a guess, made by putting other elements into a known structure and scaling its cell"}, "values": {"filled_shells": {"Sc 3d": {"electrons_per_atom": 1.9, "centre_eV": -2.09, "lower_mark_eV": -5.6, "upper_mark_eV": -0.2}, "Fe 3d": {"electrons_per_atom": 6.9, "centre_eV": -1.91, "lower_mark_eV": -3.0, "upper_mark_eV": -0.3}, "Au 5d": {"electrons_per_atom": 9.6, "centre_eV": -5.23, "lower_mark_eV": -6.0, "upper_mark_eV": -4.1}}, "states_at_the_fermi_level_per_eV_per_atom": 0.82, "mean_states_per_eV_per_atom_in_ranges_from_the_fermi_level": {"−1.5 to 0 eV": 0.74, "−0.3 to 0 eV": 0.92, "0 to 0.3 eV": 0.77, "0 to 1.5 eV": 0.93}, "shares_at_the_fermi_level_percent": {"Sc 3d": 46, "Fe 3d": 26, "Au 5d": 4, "the rest": 24}, "states_at_the_fermi_level_per_eV_per_atom_of_its_element": {"Sc 3d": 0.75, "Fe 3d": 1.71, "Au 5d": 0.094}}, "ground_state": {"method": "r²SCAN", "program": "our DFT code", "energy_above_hull_meV_per_atom": 75, "magnetic_order": "ferromagnetic", "kind_of_order_is_decided_in_this_method": false}, "notes_on_the_results": {"notes": ["Within 1.5 eV of the Fermi level the density of states, per eV and atom and averaged over about 0.1 eV, is highest (1.15) at +0.70 eV. Within 1.5 eV of the Fermi level it is lowest (0.37) at the lower end of that range.", "The remaining notes are on the crystal's structure and ground state.", "The magnetic order is undecided, since the lowest states are too close to rank with confidence."]}, "run_times": {"this_property": ["Our DFT code, r²SCAN single point with density of states, 2 runs (8 atoms, 2,000-point k-mesh for the density of states, spin-polarised): 41 s (363 k-points) and 71 s (1,024 k-points) on 16 vCPUs (AMD EPYC)."]}}